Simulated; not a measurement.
{"formula": "AgZn2GaSe4", "space_group": "Pm", "property": "point defect", "of": {"defect": "Ga vacancy"}, "method": {"name": "HSE06 supercell at one k-point, with the atoms held where r²SCAN left them after a search in PBEsol, and corrected for its size", "program": "VASP 6.6.1, with our DFT code for the band gap and the permittivities, and pydefect 0.10.1 for the correction", "known_error": "This sort of defect wasn't checked systematically, but donors' levels deeper than 0.1 eV were 0.3 eV from measured ones on average, and anion vacancies' 0.5 eV; those tests had no host whose gap r²SCAN closes."}, "notes": ["At a charge of −1 or above, the vacancy's holes can bond the anions around it in many ways. So further starting structures brought those anions together, or moved one towards the empty site. The most promising new structures, if any, were also relaxed in r²SCAN, and count where it finds them clearly lower. A still lower one isn't ruled out.", "The remaining notes are on the crystal's structure and ground state.", "r²SCAN puts Cu's and Ag's filled d levels too high, so such a compound's gap is typically 0.6 to 1.1 eV too narrow, and can close."], "caution": "Some of these results are doubtful; see the notes after them.", "structure": {"cell": {"a": 6.748, "b": 4, "c": 7.11, "beta": 89.78}, "sites": [["Ag", "1a", 0, 0, 0], ["Zn", "1a", 0.4991, 0, 0.3402], ["Zn", "1b", 0.0354, 0.5, 0.4972], ["Ga", "1b", 0.4967, 0.5, 0.8173], ["Se", "1a", 0.1427, 0, 0.3367], ["Se", "1a", 0.6165, 0, 0.9944], ["Se", "1b", 0.1497, 0.5, 0.8144], ["Se", "1b", 0.6512, 0.5, 0.4992]], "relaxed_in": "r²SCAN", "starting_structure": "a calculated one from the Materials Project"}, "values": {"host_band_gap_eV": 0.56, "further_charges_may_be_stable": true}, "ground_state": {"method": "r²SCAN", "program": "our DFT code", "energy_above_hull_meV_per_atom": 57, "magnetic_order": "none"}, "notes_on_the_results": {"notes": ["Charges from +1 to −3 were calculated, in a supercell of 48 atoms whose images lie 9.8 Å apart. There, at one mean-value k-point, away from Γ, VASP relaxed 26 defect structures with PBEsol, and then, with r²SCAN, the best at each charge that the defect held. A relaxation stops, often at its first step in the second functional, once it is predicted to gain under 4 meV more in the first or 8 meV in the second, and that gain is counted. One that runs out of steps may have up to 50 meV left. The size correction (after Kumagai and Oba) uses a static permittivity taken as 10.1 to 10.2 by axis. In our DFT code's perturbation theory with r²SCAN a polar vibration is too near zero in frequency to fix the permittivity, and that vibration is taken as real and very soft. That functional gives this crystal next to no gap, so the permittivity is a rough one, from a coarse k-mesh that avoids the points of high symmetry.", "VASP then ran HSE06 on two of the defect's structures and on the perfect cell, with the atoms held. Those are the states that were stable in r²SCAN or might become so, and the hybrid hasn't tested any other charge. The valence-band top is the perfect cell's highest level, moved by r²SCAN's step from its k-point to the true top, and the gap of 0.6 eV is HSE06's by our DFT code.", "A carrier is widely spread in the hybrid. In so small a cell its exchange with itself and the size correction then make its level too deep, so that isn't settled. In our tests such acceptors came out 0.15 to 0.35 eV deeper than measured.", "As the Fermi level rises through the gap, the defect's charge goes from 0 to −1, then −2. (0/−1) is shallow: no deeper state of its hole was found, and a hydrogen-like model with a calculated band mass of 0.34 free-electron masses binds it by roughly 0.045 eV. (−1/−2) isn't settled, and came out 0.19 eV above the valence-band top and 0.37 eV below the conduction-band bottom. No positive state was found to be stable in the gap.", "Counting from the valence-band top, the study from r²SCAN's energies, in the same gap, has (0/−1) not settled; (−1/−2) not settled. Not all of that study's levels are settled.", "At a charge of −2, with one unpaired electron and 41% of the atoms' spin on one Se, its 4 nearest Se (at first 2.34 to 2.50 Å away) move by up to 0.1 Å outwards and 0.4 Å inwards. At a charge of −1, its 4 nearest Se (at first 2.34 to 2.50 Å away) move by up to 0.1 Å outwards and 0.5 Å inwards.", "At a charge of −1 a carrier has a wide orbital, which in so small a cell gains up to 0.11 eV too much by exchange with itself, so it may be bound that much less.", "With so narrow a gap in r²SCAN the bands are far from parabolic, so the band mass is rough, and so is a shallow level's depth.", "The closed shell at a charge of −3 didn't come out stable, but may be, since in r²SCAN the size correction and the valence-band top's move to HSE06's come to over two thirds of its level's height.", "In r²SCAN the crystal's bands meet or nearly do, so its step to the valence-band top is rough.", "The remaining notes are on the crystal's structure and ground state.", "Another structure of this formula, one from the Materials Project in space group I-42m, lies 48 meV per atom below the crystal."]}, "run_times": {"this_property": ["Our DFT code, r²SCAN single point (8 atoms, 48 k-points): 13 s on 4 vCPUs (Intel Xeon).", "Our DFT code, HSE06 single point, 2 runs (8 atoms, 105 k-points): 1.8 to 2.9 min each on 16 vCPUs (Intel Xeon).", "Our DFT code, HSE06 single point with band energies (8 atoms, 105 k-points, bands at 7 k-points): 6.4 min on 16 vCPUs (Intel Xeon).", "Our DFT code, r²SCAN single point with band energies (8 atoms, 96 k-points, bands at 4 k-points): 13 s on 4 vCPUs (Intel Xeon).", "Our DFT code, r²SCAN DFPT permittivity and Born charges with their ground state (8 atoms, 48 k-points): 2.5 min on 16 vCPUs (Intel Xeon).", "Our DFT code, r²SCAN DFPT Γ-point phonons with their ground state (8 atoms, 48 k-points): 14 min on 16 vCPUs (Intel Xeon).", "pydefect, finite-size charge corrections, 32 runs: 2 to 4 s each on 4 vCPUs, summing to 81 s.", "Its runs, timed or not, include those on the perfect crystal, and the semilocal search for the defect's structures."]}}